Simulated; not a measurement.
{"formula": "In5Bi", "space_group": "Cmmm", "property": "Bader charges", "method": {"name": "r²SCAN, with Bader's analysis of the density", "program": "our DFT code", "known_error": "In our tests on over 100 crystals, our DFT code's and VASP's mean charges of an element differed by 0.01 e in the median, and by about 0.3 e at most, in perchlorates, where our DFT code's match a calculation with all the electrons."}, "notes": ["A Bader charge is not an oxidation state: in a salt it's usually smaller, and in an alloy it also counts how the atoms share the space.", "Our own script averages the atoms' charges, and gives any maximum of the density on a bond between two like atoms of a non-metal or metalloid to those atoms.", "Electrons between the atoms, as in an electride, count as an atom's unless the density has a maximum there.", "The values leave out spin–orbit coupling."], "values": {"mean_charges_e": {"In": 0.06, "Bi": -0.31}, "mean_basin_volumes_Å3": {"In": 26.8, "Bi": 32.6}}, "structure": {"cell": {"a": 4.95, "b": 13.186, "c": 5.102}, "sites": [["In", "2a", 0, 0, 0], ["In", "4i", 0, 0.3311, 0], ["In", "4j", 0, 0.1676, 0.5], ["Bi", "2c", 0.5, 0, 0.5]], "relaxed_in": "r²SCAN", "starting_structure": "a calculated one from the Alexandria database"}, "ground_state": {"method": "r²SCAN", "program": "our DFT code", "energy_above_hull_meV_per_atom": 72, "magnetic_order": "none"}, "run_times": {"this_property": ["Our DFT code, r²SCAN single point with Bader charges (6 atoms, 560 k-points): 18 s on 4 vCPUs (AMD EPYC)."]}}